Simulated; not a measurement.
{"formula": "Ge3Te2Se", "space_group": "C2/m", "property": "effective masses", "method": {"name": "r²SCAN+rVV10 without spin–orbit coupling or phonons, as the bare bands' conductivity masses, averaged over each edge's carriers at 300 K", "program": "The DFT code and BoltzTraP2 26.3.1", "known_error": "Our tests don't cover masses that fail their checks, or that are from a gap under 0.1 eV."}, "notes": ["The remaining notes are on the crystal's structure and ground state.", "The ground state's two gaps alone don't show whether spin–orbit coupling has inverted the bands.", "With spin–orbit coupling a gap in r²SCAN+rVV10 is usually too narrow, unless the bands are inverted, so it needn't be nearer the real one than the gap without."], "caution": "Some of these results are doubtful; see the notes after them.", "values": {"electron_mass_mₑ": null, "hole_mass_mₑ": null}, "structure": {"cell": {"a": 7.139, "b": 12.375, "c": 7.133, "beta": 109.54}, "sites": [["Ge", "4i", 0.2383, 0, 0.7408], ["Ge", "8j", 0.2489, 0.1714, 0.2613], ["Te", "2a", 0, 0, 0], ["Te", "2d", 0, 0.5, 0.5], ["Te", "4g", 0, 0.3373, 0], ["Se", "4h", 0, 0.1682, 0.5]], "relaxed_in": "r²SCAN+rVV10", "starting_structure": "a calculated one from the Alexandria database"}, "ground_state": {"method": "r²SCAN+rVV10", "program": "dft", "energy_above_hull_meV_per_atom": 73, "magnetic_order": "none"}, "notes_on_the_results": {"notes": ["Carrier masses, by BoltzTraP2 on the DFT code's bands in r²SCAN+rVV10 without spin–orbit coupling, whose gap is 0.18 eV. They are averaged over the carriers in all of a band edge's valleys at 300 K, with one relaxation time. Below, k is in the reciprocal axes of the conventional cell. The figures in these notes are only a guide, and aren't given as values.", "Electrons, whose edge lies at Γ: 0.14 mₑ along b, 0.15 at 4° from the normal to the bc plane and 0.18 at 4° from c, with a harmonic mean of 0.16. Their density-of-states mass, with all bands and valleys, is 0.89 mₑ. Two bands meet at the edge, to within 5 meV.", "Holes, whose edge lies at the zone-boundary point k = (0, 1, 0): 0.031 mₑ at 8° from [101] and 0.026 across that direction, with a harmonic mean of 0.027. Their band comes within 0.02 eV of that edge at Γ, where the gap counts as direct. Their density-of-states mass, with all bands and valleys, is 0.072 mₑ. At the edge's own wavevector, the next band lies 0.28 eV lower. Among the states within 0.1 eV of the edge, that vertical distance falls to about 0.19 eV.", "The interpolation failed our checks on a uniform k-mesh of 192 points, so these masses are from one of 512, with any finer points near the band edges.", "These masses aren't settled, since they fail our usual checks: the electrons' interpolated slopes are too far from the calculated ones.", "The remaining notes are on the crystal's structure and ground state.", "Another structure of this formula, one from OQMD in space group P3m1, lies 28 meV per atom below the crystal.", "In r²SCAN+rVV10, a gap as narrow as this crystal's is often half the real one, or less."]}, "run_times": {"this_property": ["r²SCAN+rVV10 single point with band energies, 17 runs (12 atoms, 100 k-points): from 10 s (bands at 63 k-points) to 61 s (bands at 1,089 k-points) on 16 vCPUs (AMD EPYC), summing to 8.8 min.", "BoltzTraP2, band interpolation and Boltzmann transport (12 atoms, 7 bands, 714 irreducible k-points): 35 s on 4 vCPUs (AMD EPYC).", "BoltzTraP2, band interpolation and Boltzmann transport (12 atoms, 7 bands, 1,792 irreducible k-points): 2.7 min on 32 vCPUs (Intel Xeon).", "Together these used 3.8 vCPU-hours."]}}